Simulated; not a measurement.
{"formula": "La2MgZnSe5", "space_group": "Cmc2_1", "property": "spontaneous polarisation and its reversal", "method": {"name": "r²SCAN, by the Berry phase along a path from a relaxed non-polar structure, at 0 K", "program": "The DFT code, with our own scripts for that structure, the path, the branch and the barrier", "known_error": "In our tests on 22 ferroelectric phases, the polarisation at 0 K was typically 28% from the one measured at finite temperature and usually too high, by half or more in all five with barriers under 5 meV per atom. At worst it was 6.6 times the measured one in SrBi₂Ta₂O₉ and 3.5 times in Sn₂P₂S₆, or 1.9 and 2.3 times other published values, which we took up only after seeing those misses. No measurement tests the barrier or the field."}, "notes": ["The polarisation is the change from the reference, a non-polar structure halfway to the reversed crystal, on the one branch that the Berry phase follows over 6 points of a path from there to the crystal, which are interpolated and not relaxed. It is the charge that this route carries, and one that moves other atoms, or turns whole molecules, can give another size or the opposite sign.", "The reference was relaxed with its symmetry held, and is given with its own axes, origin and order of sites.", "The reference is the top of the path. Another route could be easier.", "The ideal field comes from the path's steepest slope of the energy against the polarisation, with the whole crystal turning over at once. Real crystals switch at far lower fields, by moving the walls between domains, if they don't break down first.", "Of five far references that were found, DFT was given only the two that a learned potential, PET-OMat, chose after relaxing each itself. No value here is the potential's.", "References were sought only in the crystal's primitive cell. An antipolar order that needs a larger cell wasn't tried, and could lie far lower, even below the crystal.", "The remaining notes are on the crystal's structure and ground state.", "The gap in r²SCAN is typically 20 to 30% too narrow, by our tests."], "caution": "Some of these results are doubtful; see the notes after them.", "values": {"spontaneous_polarisation_μC_per_cm2": 29.8, "switching_barrier_upper_bound_meV_per_atom": 62.1, "polar_well_depth_upper_bound_meV_per_atom": 62.1, "ideal_switching_field_upper_bound_MV_per_cm": 38.2, "its_components_along_the_axes_μC_per_cm2": {"c": 29.8}, "quanta_between_branches_μC_per_cm2": {"c": 44.2}, "shifts_along_the_polarisation_Å": {"La1": 0.24, "La2": 0.37, "Mg": 0.1, "Zn": 0.82, "Se1": -0.45, "Se2": 0.12, "Se3": 0.13, "Se4": 0.25, "Se5": -0.06}, "reference_band_gap_eV": 0.54, "reference_energy_above_the_crystal_meV_per_atom": 62.1, "reference_structure": {"space_group": "Cmcm", "cell": {"a": 4.159, "b": 17.601, "c": 12}, "sites": [["La", "8f", 0, 0.3863, 0.0638], ["Mg", "4c", 0, 0.7111, 0.25], ["Zn", "4c", 0, 0.0897, 0.25], ["Se", "4a", 0, 0, 0], ["Se", "4c", 0, 0.5233, 0.25], ["Se", "4c", 0, 0.8553, 0.25], ["Se", "8f", 0, 0.1959, 0.0978]]}}, "structure": {"cell": {"a": 4.119, "b": 17.619, "c": 12.137}, "sites": [["La", "4a", 0, 0.1149, 0], ["La", "4a", 0, 0.1319, 0.3837], ["Mg", "4a", 0, 0.2036, 0.6749], ["Zn", "4a", 0, 0.4423, 0.2339], ["Se", "4a", 0, 0.0483, 0.63], ["Se", "4a", 0, 0.2882, 0.0246], ["Se", "4a", 0, 0.3115, 0.33], ["Se", "4a", 0, 0.3544, 0.6871], ["Se", "4a", 0, 0.4969, 0.9118]], "relaxed_in": "r²SCAN", "starting_structure": "a calculated one from the Alexandria database"}, "ground_state": {"method": "r²SCAN", "program": "dft", "energy_above_hull_meV_per_atom": 17, "magnetic_order": "none"}, "notes_on_the_results": {"notes": ["The shifts of the crystal's sites run from the reference to the crystal, and are measured from the mean of the Se atoms. The largest shift in any direction is 0.99 Å, of Zn.", "The path has a gap at every point that was calculated.", "The search went on to far references, which take a large shear, or a shift of over 1.2 Å for some atom or 0.56 Å as a root mean square. Their paths' values are printed only for comparison, since a real crystal may well not switch by so long a route.", "A far one, in space group C2/c, lies 303 meV per atom above the crystal. Its unrelaxed path's barrier is 303 meV per atom, and it carries 74.0 μC/cm².", "A far one, in space group C2/c, lies 284 meV per atom above the crystal. Its unrelaxed path's barrier is 304 meV per atom, and it carries 58.5 μC/cm²."]}, "run_times": {"this_property": ["r²SCAN relaxation (18 atoms, 24 k-points, 9 steps): 48 s on 4 vCPUs (AMD EPYC).", "r²SCAN relaxation, 5 runs (18 atoms): from 12 s (40 k-points, 2 steps) to 25 s (24 k-points, 9 steps) on 16 vCPUs (AMD EPYC), summing to 85 s.", "r²SCAN single point (18 atoms, 120 k-points): 32 s on 4 vCPUs (AMD EPYC).", "r²SCAN single point, 2 runs (18 atoms): 14 s (80 k-points) and 17 s (108 k-points) on 16 vCPUs (AMD EPYC).", "r²SCAN single point with band energies, 8 runs (18 atoms): from 16 s (80 k-points, bands at 15 k-points) to 33 s (60 k-points, bands at 98 k-points) on 16 vCPUs (AMD EPYC), summing to 2.9 min.", "r²SCAN single point with band energies (18 atoms, 81 k-points, bands at 7 k-points): 27 s on 4 vCPUs (AMD EPYC).", "r²SCAN single point with Berry-phase polarisation, 7 runs (18 atoms): from 43 s to 62 s (both of those: 108 k-points) on 4 vCPUs (AMD EPYC), summing to 5.7 min.", "r²SCAN single point with Berry-phase polarisation, 20 runs (18 atoms): from 15 s (72 k-points) to 27 s (108 k-points) on 16 vCPUs (AMD EPYC), summing to 6.8 min.", "The learned potential PET-OMat, screening of polarisation-switching paths (18 atoms, 5 paths): 36 s on 4 vCPUs (AMD EPYC).", "Together these used 3.6 vCPU-hours."]}}